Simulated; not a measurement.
{"formula": "TaSe2", "space_group": "P-3m1", "property": "plasma frequency and Fermi velocity", "method": {"name": "r²SCAN+rVV10", "program": "The DFT code and BoltzTraP2 26.3.1", "known_error": "In our tests on 28 metals, its plasma frequencies missed the measured ones by 13% in the median and were mostly too high, most of all in the magnets Fe and FeSn, at 1.7 and 2.6 times the measured."}, "notes": ["BoltzTraP2 interpolated the bands from 348 irreducible k-points. The sums over the Fermi surface are at 300 K, without spin–orbit coupling. The plasma frequency is Drude's, unscreened. All electrons are taken to have one mean free path λ, which isn't calculated. Correlations that make electrons heavier are left out."], "values": {"plasma_frequency_eV": 4.46, "rms_fermi_velocity_1e5_m_per_s": 5.65, "resistivity_times_mean_free_path_1e-16_ohm_m2": 14.7, "lowest_plasma_frequency_eV": 2.32, "highest_plasma_frequency_eV": 5.21, "resistivity_times_mean_free_path_along_best_axis_1e-16_ohm_m2": 11.2, "resistivity_times_mean_free_path_along_worst_axis_1e-16_ohm_m2": 39.7}, "measured": ["Measured on TaSe2 (P63/mmc): plasma energy 0.746 eV (along c, from the spectral weight below 2,000 cm⁻¹, by infrared reflectivity, on a single crystal)."], "structure": {"cell": {"a": 3.485, "c": 6.306}, "sites": [["Ta", "1a", 0, 0, 0], ["Se", "2d", "1/3", "2/3", 0.2592]], "relaxed_in": "r²SCAN+rVV10", "starting_structure": "a calculated one from the Materials Project"}, "ground_state": {"method": "r²SCAN+rVV10", "program": "dft", "energy_above_hull_meV_per_atom": 28, "magnetic_order": "none"}, "notes_on_the_results": {"notes": ["The plasma frequency is 5.21 eV in the ab plane and 2.32 along c, with a root mean square of 4.46. On their own k-mesh, these sums have 0.53 states per eV and atom at the Fermi level.", "The resistivity times λ is 11.2 × 10⁻¹⁶ Ω m² in the ab plane and 39.7 along c, with a harmonic mean of 14.7.", "The remaining notes are on the crystal's structure and ground state.", "The crystal lies 28 meV per atom above another structure of this formula, a measured one (COD 2310532) in space group P6_3/mmc."]}, "run_times": {"this_property": ["r²SCAN+rVV10 single point with band energies, 3 runs (3 atoms, 847 k-points): from 10 s (bands at 147 k-points) to 11 s (bands at 320 k-points) on 4 vCPUs (AMD EPYC), summing to 32 s.", "BoltzTraP2, band interpolation and Boltzmann transport, 2 runs (3 atoms, 5 bands): 8 s (147 irreducible k-points) and 8 s (348 irreducible k-points) on 4 vCPUs (AMD EPYC).", "Together these used 3.2 vCPU-minutes."]}}